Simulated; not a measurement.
{"formula": "Sr5Ni4Zn", "space_group": "C2/m", "property": "magnetic ground state among collinear orders", "method": {"name": "r²SCAN", "program": "dft", "known_error": "On metals of V to Ni other than oxides and halides in our tests, it told rightly whether a magnet has a net moment or is an antiferromagnet in 82 of 96, made strong magnets' net moments 14% too large on average, and gave moments to 13 of 22 that have no magnetic order. Its competing phases and elements may have used any of our builds. Put on one zero, their energies agreed within 0.13 meV per atom in nine of ten, but about one magnetic run in fifty ended in another state."}, "notes": ["The moments are spins alone, and a site's is that within a sphere whose radius is about 0.4 of its atom's shortest bond.", "A label such as Sr2 counts that element's sites, in the structure's order."], "caution": "Some of these results are doubtful; see the notes after them.", "structure": {"cell": {"a": 19.4, "b": 4.06, "c": 7.83, "beta": 111.93}, "sites": [["Sr", "2a", 0, 0, 0], ["Sr", "4i", 0.3101, 0, 0.7125], ["Sr", "4i", 0.3684, 0, 0.2547], ["Ni", "4i", 0.1078, 0, 0.4226], ["Ni", "4i", 0.4573, 0, 0.6381], ["Zn", "2c", 0, 0, 0.5]], "relaxed_in": "r²SCAN", "starting_structure": "a calculated one from the Alexandria database"}, "values": {"magnetic_order": "antiferromagnetic", "kind_of_order_is_decided_in_this_method": true, "net_moment_μB_per_formula_unit": 0.0, "site_moments_μB": {"Sr2": [0.02, -0.02], "Sr3": [0.01, -0.01], "Ni1": [0.02, -0.02], "Ni2": [0.01, -0.01]}, "list_of_orders": [{"order": "the ground state's order (spins opposed in all of the Ni1–Ni1 pairs at 4.77 Å and all at 5.60 Å)", "energy_meV_per_magnetic_atom": -11.0}, {"order": "spins opposed in all of the Ni1–Ni2 pairs at 2.35 Å, all of the Ni2–Ni2 pairs at 3.12 Å, all of the Ni1–Ni1 pairs at 4.77 Å, none of the Ni2–Ni2 pairs at 5.31 Å and none of the Ni1–Ni1 pairs at 5.60 Å", "energy_meV_per_magnetic_atom": -8.8}, {"order": "spins opposed in none of the Ni1–Ni2 pairs at 2.35 Å, all of the Ni2–Ni2 pairs at 3.12 Å, all of the Ni1–Ni1 pairs at 4.77 Å, all of the Ni2–Ni2 pairs at 5.31 Å and none of the Ni1–Ni1 pairs at 5.60 Å", "energy_meV_per_magnetic_atom": -5.1}, {"order": "parallel spins", "energy_meV_per_magnetic_atom": 0}]}, "ground_state": {"method": "r²SCAN", "program": "dft", "energy_above_hull_meV_per_atom": null}, "notes_on_the_results": {"notes": ["By their coarse meshes of k-points, the list's energies can be several meV off.", "Spins are parallel out to 4.06 Å, and opposed in all of the Ni1–Ni1 pairs at 4.77 Å and in all at 5.57 Å. Each spin is spread over several atoms or lies between them. The spin density's absolute value adds up to 1.05 μB per formula unit, and the moments within atomic spheres, without their signs, to 0.12. The state that counts as parallel spins has a net moment of 0.63 μB per formula unit, though part of that state's own spin density is opposed, so that its absolute value adds up to 1.02. DFT often gives a metal weak moments that the real one lacks, so this one's may not be real.", "This is the lowest state found from 17 collinear starts. The list's distances and energies, per magnetic atom, are from rougher runs with fewer k-points, on the structure relaxed from parallel spins. With the two compared states relaxed and with the full k-points, this state lies 10.6 meV per magnetic atom below parallel spins. Most of the moment lies outside the spheres of the atoms that count as magnetic, so these energies aren't couplings between those atoms' spins. The list leaves out the starts that lost their opposed spins, or that were compared only on other k-points, and some higher states. The atoms that count as magnetic here are half of the Ni."]}}